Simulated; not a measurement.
{"formula": "Ni6SnAs", "space_group": "P4/mmm", "property": "Bader charges", "method": {"name": "r²SCAN, with Bader's analysis of the density", "program": "our DFT code", "known_error": "In our tests on over 100 crystals, our DFT code's and VASP's mean charges of an element differed by 0.01 e in the median, and by about 0.3 e at most, in perchlorates, where our DFT code's match a calculation with all the electrons."}, "notes": ["Sites are numbered by element in the order of the structure's list, and are given only where an element's atoms differ by 0.05 e or more.", "A Bader charge is not an oxidation state: in a salt it's usually smaller, and in an alloy it also counts how the atoms share the space.", "Our own script averages the atoms' charges, and gives any maximum of the density on a bond between two like atoms of a non-metal or metalloid to those atoms.", "Electrons between the atoms, as in an electride, count as an atom's unless the density has a maximum there.", "The values leave out spin–orbit coupling."], "values": {"mean_charges_e": {"Ni": -0.07, "Sn": 0.57, "As": -0.16}, "charges_of_unlike_sites_e": {"Ni1": -0.2, "Ni2": 0.04, "Ni3": -0.06}, "mean_basin_volumes_Å3": {"Ni": 11.0, "Sn": 14.7, "As": 14.0}}, "structure": {"cell": {"a": 3.624, "c": 7.217}, "sites": [["Ni", "1a", 0, 0, 0], ["Ni", "1b", 0, 0, 0.5], ["Ni", "4i", 0, 0.5, 0.2634], ["Sn", "1c", 0.5, 0.5, 0], ["As", "1d", 0.5, 0.5, 0.5]], "relaxed_in": "r²SCAN", "starting_structure": "a calculated one from the Alexandria database"}, "ground_state": {"method": "r²SCAN", "program": "our DFT code", "energy_above_hull_meV_per_atom": 44, "magnetic_order": "none"}, "run_times": {"this_property": ["Our DFT code, r²SCAN single point with Bader charges (8 atoms, 968 k-points): 31 s on 4 vCPUs (Intel Xeon)."]}}